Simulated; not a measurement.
{"formula": "SrPdBr4", "space_group": "I-4m2", "property": "orbital make-up of the electronic states", "method": {"name": "r²SCAN+rVV10, with Löwdin's projections of the states", "program": "our DFT code", "known_error": "In our tests on 61 crystals, our DFT code and VASP agreed within 0.05 eV on a centre and 1 point on a share nine times in ten, but another choice of orbitals often changes a share by 10 to 60% of itself, and typically moves a centre by 0.1 eV, or by 0.3 for an early metal's d and 0.7 for a metal's p."}, "notes": ["Our DFT code projects the states on free atoms' orbitals, made orthogonal by Löwdin's method, and our own script averages over energy, so counts and shares are approximate.", "A shell's centre is the mean energy of the middle 80% of its filled states, over all its element's atoms, and its marks are the means around their 10% and 90% points. Its count includes its share of the bonds, so a formally empty shell has one too.", "Energies are from the valence-band top, and states are counted down to −12 eV, or −17 for Br 4p. A shell may have gaps between its marks, so its centre is a mean and needn't be a level. Weight in a distant band can pull a mark far out, and the centre too.", "The shares of the highest filled and the lowest empty state are means over any states that are degenerate with them. Those within 0.3 eV can differ, since a flatter band nearby can outweigh that state.", "The rest of the states lies in shells that aren't named, such as most elements' outer s, or in no orbital, as between the atoms. Most metals' empty p shells aren't projected on, so their neighbours' counts and shares take in part of that weight.", "The empty d shell of Sr is projected on for the shares, and not for the counts.", "The d shell of Sr is wide enough to take in part of the neighbours' states, so its weight in the filled states can be too high.", "These states are calculated without spin–orbit coupling, which would split Br 4p.", "The remaining notes are on the crystal's structure and ground state.", "In our tests on compounds of Rh, Ir, Pd, Pt or Au with oxygen or a halogen, the gap in r²SCAN+rVV10 was typically 30 to 50% narrower than HSE06's, which may itself be too wide."], "structure": {"cell": {"a": 7.159, "c": 7.584}, "sites": [["Sr", "2a", 0, 0, 0], ["Pd", "2c", 0, 0.5, 0.25], ["Br", "8h", 0.2416, 0.7416, 0.25]], "relaxed_in": "r²SCAN+rVV10", "starting_structure": "a calculated one from the Alexandria database"}, "values": {"filled_shells": {"Pd 4d": {"electrons_per_atom": 8.9, "centre_eV": -1.74, "lower_mark_eV": -4.1, "upper_mark_eV": -0.4}, "Br 4p": {"electrons_per_atom": 5.5, "centre_eV": -2.23, "lower_mark_eV": -4.1, "upper_mark_eV": -0.5}}, "shares_within_0.3_eV_of_the_valence_band_top_percent": {"Br 4p": 64, "Pd 4d": 35, "Sr 4d": 1, "the rest": 1}, "shares_within_0.3_eV_of_the_conduction_band_bottom_percent": {"Br 4p": 48, "Pd 4d": 44, "Sr 4d": 1, "the rest": 7}, "shares_of_the_highest_filled_state_percent": {"Br 4p": 67, "Pd 4d": 32, "Sr 4d": 1}, "shares_of_the_lowest_empty_state_percent": {"Pd 4d": 45, "Br 4p": 45, "Sr 4d": 2, "the rest": 8}}, "ground_state": {"method": "r²SCAN+rVV10", "program": "our DFT code", "energy_above_hull_meV_per_atom": 78, "magnetic_order": "none"}, "run_times": {"this_property": ["Our DFT code, r²SCAN+rVV10 single point with density of states, 2 runs (6 atoms, 5×5×5 k-mesh, 11×11×11 k-mesh for the density of states): 15 to 20 s each on 16 vCPUs (Intel Xeon).", "Of these, the runs added for the analysis of the shells (methods run: r²SCAN+rVV10) used 5.3 vCPU-minutes.", "Of these, the runs added for the analysis of the band edges (methods run: r²SCAN+rVV10) used 4.0 vCPU-minutes.", "A calculation may also rest on runs that weren't added for it."]}}